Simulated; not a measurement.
{"formula": "GdAg2Zn3", "space_group": "P6/mmm", "property": "plasma frequency and Fermi velocity", "method": {"name": "r²SCAN", "program": "The DFT code and BoltzTraP2 26.3.1", "known_error": "In our tests on 28 metals, its plasma frequencies missed the measured ones by 13% in the median and were mostly too high, most of all in the magnets Fe and FeSn, at 1.7 and 2.6 times the measured."}, "notes": ["BoltzTraP2 interpolated the bands from 198 irreducible k-points. The sums over the Fermi surface are at 300 K, without spin–orbit coupling. The plasma frequency is Drude's, unscreened. All electrons are taken to have one mean free path λ, which isn't calculated. Correlations that make electrons heavier are left out.", "These are the figures of the magnetic order that is given, and can change much with that order.", "The remaining notes are on the crystal's structure and ground state.", "r²SCAN can choose the wrong magnetic order in a metal."], "caution": "The crystal's structure or ground state is in some doubt; see the notes after the results.", "values": {"plasma_frequency_eV": 4.58, "rms_fermi_velocity_1e5_m_per_s": 5.76, "resistivity_times_mean_free_path_1e-16_ohm_m2": 14.9, "lowest_plasma_frequency_eV": 4.57, "highest_plasma_frequency_eV": 4.62, "resistivity_times_mean_free_path_along_best_axis_1e-16_ohm_m2": 14.2, "resistivity_times_mean_free_path_along_worst_axis_1e-16_ohm_m2": 16.7}, "structure": {"cell": {"a": 5.319, "c": 4.438}, "sites": [["Gd", "1a", 0, 0, 0], ["Ag", "2c", "1/3", "2/3", 0], ["Zn", "3g", 0.5, 0, 0.5]], "relaxed_in": "r²SCAN", "starting_structure": "a calculated one from the Alexandria database"}, "ground_state": {"method": "r²SCAN", "program": "dft", "energy_above_hull_meV_per_atom": 9, "magnetic_order": "antiferromagnetic", "kind_of_order_is_decided_in_this_method": false}, "notes_on_the_results": {"notes": ["The plasma frequency is 4.57 eV in the ab plane and 4.62 along c, with a root mean square of 4.58. On their own k-mesh, these sums have 0.44 states per eV and atom at the Fermi level.", "The resistivity times λ is 14.2 × 10⁻¹⁶ Ω m² in the ab plane and 16.7 along c, with a harmonic mean of 14.9.", "The remaining notes are on the crystal's structure and ground state.", "The magnetic order is undecided, since the lowest states are too close to rank with confidence."]}, "run_times": {"this_property": ["r²SCAN single point with band energies, 5 runs (12 atoms, 600 k-points, spin-polarised): from 20 s (bands at 48 k-points) to 64 s (bands at 320 k-points) on 16 vCPUs (Intel Xeon), summing to 3.5 min.", "BoltzTraP2, band interpolation and Boltzmann transport, 3 runs (12 atoms, 14 bands): from 17 s (48 irreducible k-points) to 18 s (198 irreducible k-points) on 4 vCPUs (Intel Xeon), summing to 52 s.", "Together these used 60 vCPU-minutes."]}}